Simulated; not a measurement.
{"formula": "PbBi2S4", "space_group": "Pnma", "property": "orbital make-up of the electronic states", "method": {"name": "r²SCAN+rVV10, with Löwdin's projections of the states", "program": "our DFT code", "known_error": "In our tests on 61 crystals, our DFT code and VASP agreed within 0.05 eV on a centre and 1 point on a share nine times in ten, but another choice of orbitals often changes a share by 10 to 60% of itself, and typically moves a centre by 0.1 eV, or by 0.3 for an early metal's d and 0.7 for a metal's p."}, "notes": ["Our DFT code projects the states on free atoms' orbitals, made orthogonal by Löwdin's method, and our own script averages over energy, so counts and shares are approximate.", "A shell's centre is the mean energy of the middle 80% of its filled states, over all its element's atoms, and its marks are the means around their 10% and 90% points. Its count includes its share of the bonds, so a formally empty shell has one too.", "Energies are from the valence-band top, and states are counted down to −17 eV. A shell may have gaps between its marks, so its centre is a mean and needn't be a level. Weight in a distant band can pull a mark far out, and the centre too.", "The shares of the highest filled and the lowest empty state are means over any states that are degenerate with them. Those within 0.3 eV can differ, since a flatter band nearby can outweigh that state.", "The rest of the states lies in shells that aren't named, such as most elements' outer s, or in no orbital, as between the atoms.", "These states are calculated without spin–orbit coupling, which would split Bi 6p and Pb 6p, and could mix or swap the make-up of the band edges.", "The remaining notes are on the crystal's structure and ground state.", "The ground state's band edges weren't searched for again with spin–orbit coupling, so its gap with that may be too wide. The ground state's two gaps alone don't show whether spin–orbit coupling has inverted the bands.", "Without spin–orbit coupling, the gap in r²SCAN+rVV10 of a compound of Pb, Bi or Po can be far wider than the real one, as it is in PbTe and Bi₂Te₃.", "With spin–orbit coupling a gap in r²SCAN+rVV10 is usually too narrow, unless the bands are inverted, so it needn't be nearer the real one than the gap without."], "structure": {"cell": {"a": 11.846, "b": 4.062, "c": 14.552}, "sites": [["Pb", "4c", 0.2426, 0.25, 0.1532], ["Bi", "4c", 0.0699, 0.25, 0.8924], ["Bi", "4c", 0.0943, 0.25, 0.3978], ["S", "4c", 0.0146, 0.25, 0.2139], ["S", "4c", 0.0587, 0.25, 0.5904], ["S", "4c", 0.2653, 0.25, 0.8006], ["S", "4c", 0.3433, 0.25, 0.5148]], "relaxed_in": "r²SCAN+rVV10", "starting_structure": "a measured one from the Crystallography Open Database"}, "values": {"filled_shells": {"Pb 6s": {"electrons_per_atom": 1.9, "centre_eV": -6.87, "lower_mark_eV": -9.4, "upper_mark_eV": -1.5}, "Pb 6p": {"electrons_per_atom": 1.5, "centre_eV": null, "lower_mark_eV": null, "upper_mark_eV": -1.3}, "Bi 6s": {"electrons_per_atom": 2.0, "centre_eV": -9.98, "lower_mark_eV": -13.6, "upper_mark_eV": -2.9}, "Bi 6p": {"electrons_per_atom": 2.2, "centre_eV": null, "lower_mark_eV": null, "upper_mark_eV": -1.9}, "S 3p": {"electrons_per_atom": 4.7, "centre_eV": -2.23, "lower_mark_eV": -5.2, "upper_mark_eV": -0.6}}, "shares_within_0.3_eV_of_the_valence_band_top_percent": {"S 3p": 80, "Bi 6s": 11, "Bi 6p": 3, "Pb 6s": 2, "Pb 6p": 2, "the rest": 2}, "shares_within_0.3_eV_of_the_conduction_band_bottom_percent": {"Bi 6p": 54, "S 3p": 13, "Pb 6p": 13, "Bi 6s": 1, "the rest": 19}, "shares_of_the_highest_filled_state_percent": {"S 3p": 77, "Bi 6s": 11, "Pb 6s": 5, "Bi 6p": 4, "Pb 6p": 1, "the rest": 2}, "shares_of_the_lowest_empty_state_percent": {"Bi 6p": 58, "Pb 6p": 14, "S 3p": 7, "Bi 6s": 1, "the rest": 20}}, "ground_state": {"method": "r²SCAN+rVV10", "program": "our DFT code", "energy_above_hull_meV_per_atom": 0, "magnetic_order": "none"}, "notes_on_the_results": {"notes": ["Part of Pb 6p lies far down, among the s bands, which pull its lower mark down to −12.7 eV, and can pull its centre too, which comes out at −4.15 eV, so neither is given as a value.", "Part of Bi 6p lies far down, among the s bands, which pull its lower mark down to −12.2 eV, and can pull its centre too, which comes out at −4.33 eV, so neither is given as a value.", "The remaining notes are on the crystal's structure and ground state.", "An estimate puts this formula's other structure higher. It rests on a stored DFT result in our DFT code's r²SCAN, shifted by a fit to the scale of our DFT code's r²SCAN+rVV10. Only the shift depends on a structure that a learned potential relaxed."]}, "run_times": {"this_property": ["Our DFT code, r²SCAN+rVV10 single point with density of states (28 atoms, 54 k-points, 280-point k-mesh for the density of states): 83 s on 16 vCPUs (AMD EPYC)."]}}